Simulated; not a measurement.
{"formula": "BaPt", "space_group": "P6_3/mmc", "property": "Seebeck coefficient against doping and temperature", "of": {"carriers": "electrons"}, "method": {"name": "Boltzmann equation at a constant relaxation time, on r²SCAN's bands with spin–orbit coupling", "program": "The DFT code and BoltzTraP2 26.3.1", "known_error": "In our tests on six undoped semimetals at 300 K, it had the wrong sign in four, and missed the measured coefficients by 9 to 177 μV/K. In later tests with the DFT code on ScAs and WSi₂, whose bands overlap by over 1 eV, it had the right signs, and missed their small coefficients by up to 7 μV/K. Our only test on a doped crystal whose bands overlap by over 0.1 eV in r²SCAN was Cu₃SbSe₄, which is really a semiconductor, and there it missed measured coefficients by up to 340 μV/K."}, "notes": ["Each mass is that of one parabolic band with as many electrons and the same conductivity or Seebeck coefficient. Those are of the electrons alone, and count the undoped crystal's own among them.", "The values without an axis are for grains of all orientations side by side.", "While one sign of carrier conducts, the coefficient depends on how the relaxation time changes with energy, and not on its length. The second set of values has scattering in proportion to the density of states, which in doped crystals missed measurements by more, nearly always falling short, and sometimes had the wrong sign. Among undoped semimetals it had the measured sign in CoSi, NbP, NbAs, TaAs and ScAs, but on r²SCAN's bands not in Fe₂VAl.", "Doping only moves the Fermi level in the static crystal's bands, which is crude at 10²¹ per cm³. Phonon drag and polarons are left out, and whether the crystal can be so doped or so heated isn't calculated."], "caution": "Some of these results are doubtful; see the notes after them.", "structure": {"cell": {"a": 5.082, "c": 5.452}, "sites": [["Ba", "2c", "1/3", "2/3", 0.25], ["Pt", "2a", 0, 0, 0]], "relaxed_in": "r²SCAN", "starting_structure": "a measured one from the Crystallography Open Database"}, "values": {"net_doping_per_cm3": [1e+18, 1e+19, 1e+20, 1e+21], "seebeck_coefficient_microvolt_per_K": {"300 K": [-10, -10, -12, -23], "600 K": [-15, -16, -19, -41], "900 K": [-15, -15, -19, -45]}, "seebeck_coefficient_with_scattering_by_density_of_states_microvolt_per_K": {"300 K": [-3, -3, -3, 5], "600 K": [4, 4, 3, 3], "900 K": [8, 8, 7, 0]}, "seebeck_coefficient_by_axis_microvolt_per_K": {"a": {"300 K": [-17, -17, -16, -10], "600 K": [-24, -24, -24, -19], "900 K": [-24, -24, -25, -24]}, "c": {"300 K": [0, 0, -5, -41], "600 K": [-4, -5, -12, -67], "900 K": [-5, -6, -13, -66]}}, "conductivity_over_relaxation_time_1e18_per_ohm_m_s": {"300 K": [91, 91, 92, 120], "600 K": [98, 98, 100, 120], "900 K": [110, 110, 110, 130]}, "conductivity_over_relaxation_time_by_axis_1e18_per_ohm_m_s": {"a": {"300 K": [83, 83, 85, 100], "600 K": [83, 84, 85, 99], "900 K": [85, 85, 86, 96]}, "c": {"300 K": [110, 110, 110, 150], "600 K": [130, 130, 130, 170], "900 K": [160, 160, 160, 190]}}, "undoped_seebeck_coefficient_microvolt_per_K": {"300 K": -10, "600 K": -15, "900 K": -15}, "undoped_seebeck_coefficient_with_scattering_by_density_of_states_microvolt_per_K": {"300 K": -3, "600 K": 4, "900 K": 8}, "undoped_seebeck_coefficient_by_axis_microvolt_per_K": {"a": {"300 K": -17, "600 K": -24, "900 K": -24}, "c": {"300 K": 0, "600 K": -4, "900 K": -5}}, "undoped_conductivity_over_relaxation_time_1e18_per_ohm_m_s": {"300 K": 91, "600 K": 98, "900 K": 110}, "undoped_conductivity_over_relaxation_time_by_axis_1e18_per_ohm_m_s": {"a": {"300 K": 83, "600 K": 83, "900 K": 85}, "c": {"300 K": 110, "600 K": 130, "900 K": 160}}, "undoped_carriers_of_each_sign_per_cm3": {"300 K": 5.4e+20, "600 K": 6.1e+20, "900 K": 7.4e+20}, "fermi_level_above_the_conduction_band_bottom_eV": {"300 K": [0.14, 0.14, 0.15, 0.25], "600 K": [0.13, 0.14, 0.15, 0.24], "900 K": [0.13, 0.13, 0.14, 0.22]}, "conductivity_mass_in_electron_masses": {"300 K": [0.38, 0.38, 0.38, 0.42], "600 K": [0.4, 0.4, 0.4, 0.44], "900 K": [0.43, 0.43, 0.44, 0.47]}, "seebeck_mass_in_electron_masses": {"300 K": [1.4, 1.4, 1.4, 1.7], "600 K": [1.5, 1.5, 1.6, 1.8], "900 K": [1.7, 1.7, 1.7, 1.8]}, "highest_power_factor_over_relaxation_time_1e10_W_per_m_K2_s": {"300 K": 6.3, "600 K": 20, "900 K": 26}, "doping_at_that_power_factor_per_cm3": {"300 K": 1e+21, "600 K": 1e+21, "900 K": 1e+21}, "seebeck_coefficient_at_that_power_factor_microvolt_per_K": {"300 K": -23, "600 K": -41, "900 K": -45}, "overlap_of_these_bands_eV": 0.67}, "ground_state": {"method": "r²SCAN", "program": "dft", "energy_above_hull_meV_per_atom": 0, "magnetic_order": "none"}, "notes_on_the_results": {"notes": ["The undoped crystal's own electrons and holes change the coefficient by 10 μV/K or more up to 10²¹ per cm³ at 300 K, up to 10²¹ at 600 K and up to 10²¹ at 900 K, and the second set's often at heavier doping and lower temperature too. Those values hang on the overlap, and on giving electrons and holes the same relaxation time. HSE06 gives these bands no gap.", "The bands have an overlap of 0.67 eV, against an overlap of 0.74 eV without spin–orbit coupling. A narrow gap or an overlap can change much with the method, and these results with it.", "Within 0.3 eV of their bottom, the conduction bands have minima at a point near k = (0.17, 0.08, 0) (one valley). Here k is in the reciprocal axes of the conventional cell. Valleys with a barrier of under 15 meV between them count as one.", "BoltzTraP2 interpolated the bands from 701 k-points that symmetry leaves distinct, and misses further points in and around the overlap by about 5 meV.", "If the real crystal has a gap, even HSE06 may leave it too narrow or closed, since the structure was relaxed without one, which can move the bonds that set it.", "The undoped values hang on the overlap, and the coefficient above all on the assumption that electrons and holes have the same relaxation time. At 600 and 900 K the two sets disagree even in its sign, so the bands alone don't settle it.", "The highest power factor is sought among the dopings of 10¹⁷ to 10²¹ per cm³ that give the coefficient the carriers' own sign, and leave the Fermi level within 0.5 eV of the overlap. At 300, 600 and 900 K it is still rising at one of those limits. At 300, 600 and 900 K its coefficient is under 100 μV/K in size, so the carriers' own conduction of heat would leave a poor thermoelectric.", "The remaining notes are on the crystal's structure and ground state.", "Learned potentials relaxed some other structures of this formula and put them higher, and DFT didn't calculate them, so one may still be lower."]}, "run_times": {"this_property": ["r²SCAN+SOC single point with band energies, 4 runs (4 atoms, 8×8×8 k-mesh): from 11 s (bands at 40 k-points) to 21 s (bands at 262 k-points) on 16 vCPUs (AMD EPYC), summing to 67 s.", "BoltzTraP2, band interpolation and Boltzmann transport (4 atoms, 6 bands, 701 irreducible k-points): 38 s on 4 vCPUs (AMD EPYC).", "BoltzTraP2, band interpolation and search for valleys (4 atoms, 6 bands, 701 irreducible k-points): 33 s on 4 vCPUs (AMD EPYC).", "Together these used 23 vCPU-minutes."]}}